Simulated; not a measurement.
{"formula": "Ti6Sn5", "space_group": "Immm", "property": "electric field gradients and quadrupole couplings", "method": {"name": "r²SCAN", "program": "dft", "known_error": "In our tests on 74 crystals, none a known magnet or with a U, 83 quadrupole couplings lay typically 10% from the measured ones, but small ones can be far off, and in four salts with nearly degenerate d orbitals Fe's Mössbauer splittings were mostly 1.6 to 3 times too large."}, "notes": ["The gradients are for atoms at rest. Vzz is the tensor's principal value of largest size. A coupling is the size of eQVzz/h, for the isotope's tabulated quadrupole moment Q (Stone, IAEA, INDC(NDS)-0833, 2021). A site's number counts its element's sites in the structure's order.", "Spin–orbit coupling is left out, which can move the gradients at and beside Sn. In our tests it moved some heavy elements' by next to nothing, and Bi's in Bi₂Se₃ by over half.", "The gradients are those of the magnetic state, whose order, uneven filling of the orbitals or slight distortion can give a site a gradient or an asymmetry that the structure's symmetry forbids. Where it makes a site's atoms differ, the largest is given. An NQR line leaves out the hyperfine field of that order, which would split it.", "The remaining notes are on the crystal's structure and ground state.", "A real form can lie above another if it is made at high pressure or temperature. DFT can also misrank two forms, as r²SCAN puts rutile above anatase, and hcp Co above bcc."], "caution": "Some of these results are doubtful; see the notes after them.", "structure": {"cell": {"a": 5.707, "b": 9.091, "c": 16.575}, "sites": [["Ti", "4e", 0.2344, 0, 0], ["Ti", "4i", 0, 0, 0.3428], ["Ti", "8k", 0.25, 0.25, 0.25], ["Ti", "8l", 0, 0.2714, 0.0859], ["Sn", "4f", 0.2547, 0.5, 0], ["Sn", "4i", 0, 0, 0.1695], ["Sn", "4j", 0.5, 0, 0.2929], ["Sn", "8l", 0, 0.3074, 0.3954]], "relaxed_in": "r²SCAN", "starting_structure": "a measured one from the Crystallography Open Database"}, "values": {"sites": {"Ti1": {"Vzz_1e21_V_per_m2": 4.55, "asymmetry": 0.09, "Vzz_axis": "along c", "isotope": "49Ti", "quadrupole_coupling_size_MHz": 27.2, "highest_NQR_line_MHz": 5.82}, "Ti2": {"Vzz_1e21_V_per_m2": 2.57, "asymmetry": 0.28, "Vzz_axis": "along a", "isotope": "49Ti", "quadrupole_coupling_size_MHz": 15.4, "highest_NQR_line_MHz": 3.27}, "Ti3": {"Vzz_1e21_V_per_m2": 4.33, "asymmetry": 0.28, "Vzz_axis": "at 63° to its shortest bond (to Sn)", "isotope": "49Ti", "quadrupole_coupling_size_MHz": 25.8, "highest_NQR_line_MHz": 5.5}, "Ti4": {"Vzz_1e21_V_per_m2": -3.94, "asymmetry": 0.23, "Vzz_axis": "along c (towards a neighbouring Ti)", "isotope": "49Ti", "quadrupole_coupling_size_MHz": 23.5, "highest_NQR_line_MHz": 5.02}, "Sn1": {"Vzz_1e21_V_per_m2": 11.1, "asymmetry": 0.45}, "Sn2": {"Vzz_1e21_V_per_m2": 24.2, "asymmetry": 0.29}, "Sn3": {"Vzz_1e21_V_per_m2": 20.0, "asymmetry": 0.93}, "Sn4": {"Vzz_1e21_V_per_m2": 26.2, "asymmetry": 0.36}}}, "ground_state": {"method": "r²SCAN", "program": "dft", "energy_above_hull_meV_per_atom": 26, "magnetic_order": "antiferromagnetic", "kind_of_order_is_decided_in_this_method": false}, "notes_on_the_results": {"notes": ["At Sn1, Sn2, Sn3 and Sn4, a coarser mesh of k-points may change the gradient by up to a quarter, or by 0.04 × 10²¹ V/m² where it is small.", "Where the asymmetry is near 1, Vzz's sign and axis say little.", "The remaining notes are on the crystal's structure and ground state.", "The crystal lies 26 meV per atom above another structure of this formula, a measured one (COD 1528037) in space group P6_3/mmc.", "The magnetic order is undecided, since the lowest states are too close to rank with confidence. DFT often gives a metal weak moments that the real one lacks, so this one's may not be real."]}, "run_times": {"this_property": ["r²SCAN single point with electric field gradients, 2 runs (44 atoms, spin-polarised): 4.9 min (64 k-points) and 18 min (120 k-points) on 16 vCPUs (AMD EPYC)."]}}